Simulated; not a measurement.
{"formula": "LaOI", "space_group": "P4/nmm", "property": "effective masses", "method": {"name": "r²SCAN+rVV10 without spin–orbit coupling or phonons, as the bare bands' conductivity masses, averaged over each edge's carriers at 300 K", "program": "The DFT code and BoltzTraP2 26.3.1", "known_error": "In our tests against HSE06 with spin–orbit coupling, r²SCAN's mean masses were 8% off for the electrons of 12 semiconductors and 13% off for the holes of nine, which were mostly too light."}, "notes": ["A carrier's mass is the harmonic mean over directions.", "The distance to the next band is the least at one k-point, among the states within 0.1 eV of the edge.", "Spin–orbit coupling on its heavy atoms can change the masses markedly.", "The remaining notes are on the crystal's structure and ground state.", "The gap in r²SCAN+rVV10 is typically 20 to 30% too narrow, by our tests.", "With spin–orbit coupling a gap in r²SCAN+rVV10 is usually too narrow, so it needn't be nearer the real one than the gap without."], "structure": {"origin_choice": 2, "cell": {"a": 4.153, "c": 9.135}, "sites": [["La", "2c", 0.25, 0.25, 0.1297], ["O", "2a", 0.75, 0.25, 0], ["I", "2c", 0.25, 0.25, 0.666]], "relaxed_in": "r²SCAN+rVV10", "starting_structure": "a measured one from the Crystallography Open Database"}, "values": {"electron_mass_mₑ": 0.92, "electron_masses_by_direction_mₑ": {"in the ab plane": 0.65, "along c": 6.2}, "electron_density_of_states_mass_mₑ": 1.2, "effective_density_of_conduction_states_at_300_K_per_cm3": 3.1e+19, "conduction_bottom_at": "Γ", "distance_to_the_next_conduction_band_eV": 0.41, "hole_mass_mₑ": 1.1, "hole_masses_by_direction_mₑ": {"in the ab plane": 0.96, "along c": 1.6}, "hole_density_of_states_mass_mₑ": 2.7, "effective_density_of_valence_states_at_300_K_per_cm3": 1.1e+20, "valence_top_at": "Γ", "distance_to_the_next_valence_band_eV": 0.0}, "ground_state": {"method": "r²SCAN+rVV10", "program": "dft", "energy_above_hull_meV_per_atom": 0, "magnetic_order": "none"}, "notes_on_the_results": {"notes": ["Two bands meet at the valence top."]}, "run_times": {"this_property": ["r²SCAN+rVV10 single point with band energies, 3 runs (6 atoms, 64 k-points): from 5 s (bands at 42 k-points) to 10 s (bands at 133 k-points) on 4 vCPUs (AMD EPYC), summing to 23 s.", "r²SCAN+rVV10 single point with band energies, 3 runs (6 atoms, 64 k-points): from 8 s (bands at 250 k-points) to 10 s (bands at 320 k-points) on 16 vCPUs (AMD EPYC), summing to 27 s.", "BoltzTraP2, band interpolation and Boltzmann transport (6 atoms, 6 bands, 464 irreducible k-points): 20 s on 4 vCPUs (AMD EPYC).", "Together these used 10 vCPU-minutes."]}}